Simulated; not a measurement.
{"material": "amorphous SiO₂/largely crystalline HfO₂ with an oxide layer of 75% Al and 25% Ce", "family": "dipole layers between amorphous silica and largely crystalline hafnia", "design": {"dopant": "Al", "codopant": "Ce", "share": 25}, "added_cations_1e14_per_cm2": {"Al": 5.44, "Ce": 1.81}, "method": "Learned potentials made this structure. NEP89 quenched the two films, and PET-MAD relaxed them, and then, with every mass set to 25 u, melted the middle of the stack at 5000 K, held it at 3200 K for 4.5 ps, cooled it to 1400 K in 9 ps and then to 100 K, and relaxed it. r²SCAN at 500 eV (PAW, Γ point, dipole correction) then relaxed it for up to 12 steps, towards 0.12 eV/Å. Atoms tagged 0 stayed where the potentials put them, and those tagged 2 moved as one body. The undoped stacks' and crystalline oxides' values were calculated beforehand in the DFT code, with the same PAW files. A threshold shift is the vacuum step of a blank, which is the same stack with a layer of HfO₂, less this stack's.", "check_against_measurements": "This method missed its check: for six elements, differences between mean shifts were 0.32 V off, where 0.25 was allowed and predicting no change gives 0.44. That supports a large change's direction, and not its size. The other quantities are unchecked. Measured with Al alone, in other stacks: +40 mV for each 10¹⁴/cm² (Suarez-Segovia et al., IEEE Electron Device Letters), and +0.12 V for 0.56 nm of its oxide (Zheng et al., IEEE Transactions on Electron Devices, 2022). No measured shift was compared for Ce.", "limits": "There is no silicon channel, gate metal or fixed charge, and the layer was put at the interface by hand. The potentials have no explicit long-range electrostatics. PET-MAD's energies favour large dipoles more than r²SCAN's do, so it probably exaggerates differences between layers. The slab's free faces can set its gap. The melt's height is fixed by an assumed volume for each oxide, which the added thickness mostly repeats.", "note": "This is one small glass. Its step scatters from glass to glass by 0.6 to 1.2 V, depending on the layer, so only the mean of many is a prediction. A state's shares are as the DFT code divides it among the atoms, and another division would give other shares.", "zero_of_the_shifts": "The blank only adds HfO₂ to HfO₂, which should shift nothing, yet its vacuum step lies 0.26 ± 0.05 V from that of the stack with no layer, for an unknown cause. So the zero of these shifts is unsure by about that much, and those from the blank were mostly more negative than the measured ones. This layer's mean shift is negative from the blank and positive from the stack with no layer, so the calculation doesn't show which way it moves a threshold.", "threshold_shift_of_all_cells_V": {"mean": -0.021, "standard_error": 0.073, "cells": 122, "mean_from_the_stack_with_no_layer": 0.248}, "r2SCAN": {"vacuum_step_hafnia_less_silica_eV": -1.414, "slab_gap_eV": 1.465, "highest_filled_state_shares": {"Si": 0.0, "O": 0.94, "Hf": 0.06, "Al": 0.0, "Ce": 0.01}, "lowest_empty_state_shares": {"Si": 0.0, "O": 0.04, "Hf": 0.0, "Al": 0.0, "Ce": 0.95}, "threshold_shift_V": -0.427, "largest_force_left_eV_per_angstrom": 0.104, "dopants": {"Al": {"effective_coordination_number": 3.93, "oxygen_bond_angstrom": 1.765, "share_of_its_oxygens_on_Si": 0.45, "share_of_its_oxygens_on_Hf": 0.6}, "Ce": {"effective_coordination_number": 4.31, "oxygen_bond_angstrom": 2.191, "share_of_its_oxygens_on_Si": 0.2, "share_of_its_oxygens_on_Hf": 0.8}}, "Si_O_Si_bridges": 42, "oxygens_on_one_Si": 12, "O_O_bonds": 0}, "structure_from_the_learned_potentials": {"cell_angstrom": [10.5, 10.5, 29.0], "elements": "Si O O O O Si Si O O O Si O Si O O Si Si O Si Si O O O O O O O Si O O Si O O O O O O O Si O Si Si O O Si O Si O O O O Si O O O O Si O O O Si O O Si O O Si O O Si Si Si O O O O Hf O O Hf Hf O O O O O Hf O O O O O Hf O O O Hf O O O O O O Hf O O Hf Hf Hf O O O O O Hf O O Hf Hf Hf O O Hf O O Hf O O O O Hf Hf O O Hf O Hf O Hf Hf O Hf Hf O O Al O Al O O Ce O O O O Al O O O Al O Al Ce O Al", "tags": "111110100100100011010101010011010011110010011010100100100001111001011011112111211211121112121122212211112122121221111112222221212122112222122222111111111111111111111", "positions_angstrom": [[7.957, 9.621, 11.186], [5.253, 7.402, 17.863], [1.372, 10.275, 9.818], [4.892, 2.16, 15.378], [9.048, 1.918, 14.046], [1.683, 9.349, 6.016], [9.101, 6.991, 9.669], [3.358, 4.165, 8.611], [4.925, 0.256, 5.773], [8.439, 8.307, 10.348], [9.61, 0.079, 6.2], [5.833, 0.377, 8.24], [4.87, 2.607, 10.97], [0.012, 7.313, 8.892], [5.95, 8.423, 5.444], [5.747, 9.278, 8.51], [7.634, 1.96, 10.039], [4.665, 4.095, 11.633], [7.364, 8.308, 6.288], [5.682, 0.088, 12.841], [2.105, 6.207, 7.859], [10.38, 4.213, 15.865], [8.967, 1.576, 6.022], [0.51, 6.233, 12.846], [4.511, 8.769, 7.564], [5.708, 8.488, 9.864], [7.072, 8.589, 7.871], [4.584, 9.181, 5.97], [2.465, 6.51, 15.408], [1.863, 10.131, 12.486], [1.116, 0.447, 8.321], [6.152, 2.632, 9.972], [8.209, 4.13, 6.712], [3.106, 8.949, 5.292], [9.75, 4.15, 12.792], [5.21, 6.81, 11.725], [7.73, 0.347, 10.143], [6.487, 9.514, 11.954], [8.014, 2.541, 6.944], [8.266, 6.064, 8.612], [3.369, 2.576, 15.146], [0.682, 6.831, 7.487], [0.907, 7.991, 6.409], [3.566, 8.982, 10.91], [4.518, 7.704, 10.578], [1.533, 2.036, 8.306], [9.479, 5.726, 12.46], [8.243, 2.182, 8.516], [1.63, 5.342, 10.422], [2.145, 10.183, 7.327], [6.48, 2.259, 6.536], [1.99, 9.404, 11.066], [10.131, 0.107, 7.757], [10.202, 5.732, 6.831], [9.01, 10.055, 12.294], [7.892, 6.78, 6.119], [8.597, 5.654, 7.062], [3.987, 2.076, 7.346], [8.492, 9.428, 5.88], [9.363, 5.958, 10.883], [1.652, 6.401, 11.675], [3.772, 6.579, 9.692], [8.193, 2.546, 11.501], [5.31, 1.259, 6.977], [0.48, 10.253, 5.322], [3.6, 2.121, 10.045], [3.064, 2.584, 8.544], [1.362, 7.891, 11.147], [5.295, 5.542, 13.89], [2.675, 5.5, 9.179], [4.557, 5.506, 12.48], [8.512, 3.101, 13.044], [2.583, 1.114, 15.003], [0.118, 1.206, 16.235], [1.907, 9.16, 21.894], [2.962, 5.989, 12.56], [8.76, 8.28, 16.391], [7.02, 9.375, 16.77], [8.906, 9.16, 21.892], [3.973, 9.282, 18.354], [2.769, 3.863, 18.422], [3.657, 8.834, 23.707], [3.215, 2.551, 19.929], [7.25, 4.838, 20.09], [0.262, 7.356, 19.598], [1.903, 1.188, 21.692], [5.816, 0.521, 15.874], [7.056, 6.977, 15.59], [9.224, 1.82, 18.449], [5.406, 3.909, 21.892], [4.931, 3.724, 18.526], [8.907, 3.912, 21.896], [5.071, 1.886, 19.625], [7.437, 3.958, 13.896], [3.656, 1.141, 23.647], [0.155, 6.394, 23.657], [3.658, 10.273, 22.176], [7.472, 9.797, 19.966], [7.157, 6.392, 23.652], [1.908, 3.912, 21.891], [10.26, 4.741, 20.0], [2.901, 3.462, 13.897], [4.603, 9.318, 16.269], [1.753, 1.064, 19.545], [0.159, 3.582, 23.706], [7.509, 1.503, 16.489], [5.406, 7.688, 23.282], [0.155, 10.275, 22.177], [9.326, 2.568, 16.471], [7.155, 3.582, 23.708], [2.384, 8.121, 17.851], [0.156, 8.836, 23.706], [8.904, 1.188, 21.696], [2.437, 0.234, 17.789], [10.064, 5.81, 18.226], [3.695, 0.1, 19.993], [8.499, 7.165, 18.39], [9.236, 8.671, 19.672], [8.715, 3.38, 19.674], [8.906, 7.688, 23.283], [8.908, 6.44, 21.698], [3.658, 6.392, 23.654], [5.406, 2.437, 23.282], [5.404, 1.187, 21.696], [0.156, 1.142, 23.649], [7.696, 0.496, 18.338], [7.154, 8.834, 23.707], [0.219, 10.215, 20.09], [5.404, 6.435, 21.699], [9.262, 9.619, 17.92], [8.906, 2.437, 23.282], [1.905, 7.689, 23.286], [1.173, 2.667, 18.594], [7.067, 2.085, 19.661], [0.157, 5.027, 22.183], [5.407, 9.159, 21.89], [3.657, 5.026, 22.181], [7.157, 1.141, 23.653], [2.23, 6.945, 19.625], [7.157, 5.024, 22.181], [1.905, 6.44, 21.701], [1.906, 2.437, 23.278], [7.158, 10.275, 22.179], [3.656, 3.583, 23.706], [8.773, 4.253, 17.865], [2.715, 10.118, 13.978], [3.463, 5.289, 19.987], [7.01, 5.688, 14.221], [1.792, 9.304, 15.341], [1.651, 5.559, 18.164], [5.554, 5.844, 19.299], [5.195, 1.448, 12.085], [0.003, 7.184, 16.552], [4.455, 10.036, 13.728], [2.8, 3.421, 16.421], [8.678, 0.18, 13.868], [8.338, 6.414, 13.314], [5.459, 0.591, 18.076], [6.816, 0.372, 14.042], [5.867, 8.04, 16.386], [9.194, 9.486, 14.993], [1.568, 0.34, 16.268], [1.487, 4.888, 14.733], [3.876, 7.98, 19.902], [1.679, 7.778, 16.273]]}, "structure_after_r2SCAN": {"cell_angstrom": [10.5, 10.5, 29.0], "elements": "Si O O O O Si Si O O O Si O Si O O Si Si O Si Si O O O O O O O Si O O Si O O O O O O O Si O Si Si O O Si O Si O O O O Si O O O O Si O O O Si O O Si O O Si O O Si Si Si O O O O Hf O O Hf Hf O O O O O Hf O O O O O Hf O O O Hf O O O O O O Hf O O Hf Hf Hf O O O O O Hf O O Hf Hf Hf O O Hf O O Hf O O O O Hf Hf O O Hf O Hf O Hf Hf O Hf Hf O O Al O Al O O Ce O O O O Al O O O Al O Al Ce O Al", "tags": "111110100100100011010101010011010011110010011010100100100001111001011011112111211211121112121122212211112122121221111112222221212122112222122222111111111111111111111", "positions_angstrom": [[7.956, 9.559, 11.143], [5.14, 6.96, 17.699], [1.359, 10.225, 9.8], [4.803, 1.872, 15.337], [9.001, 1.749, 14.035], [1.683, 9.349, 6.016], [9.124, 6.935, 9.678], [3.358, 4.165, 8.611], [4.925, 0.256, 5.773], [8.438, 8.222, 10.363], [9.61, 0.079, 6.2], [5.833, 0.377, 8.24], [4.851, 2.536, 10.955], [0.012, 7.313, 8.892], [5.95, 8.423, 5.444], [5.747, 9.278, 8.51], [7.624, 1.876, 10.004], [4.631, 4.028, 11.586], [7.364, 8.308, 6.288], [5.666, -0.002, 12.784], [2.105, 6.207, 7.859], [10.252, 3.956, 16.045], [8.967, 1.576, 6.022], [0.497, 6.075, 12.851], [4.511, 8.769, 7.564], [5.7, 8.452, 9.842], [7.072, 8.589, 7.871], [4.584, 9.181, 5.97], [2.38, 6.166, 15.297], [1.855, 10.06, 12.451], [1.116, 0.447, 8.321], [6.151, 2.562, 9.983], [8.209, 4.13, 6.712], [3.106, 8.949, 5.292], [9.746, 3.989, 12.801], [5.204, 6.752, 11.717], [7.723, 0.26, 10.072], [6.478, 9.445, 11.886], [8.014, 2.541, 6.944], [8.266, 6.064, 8.612], [3.286, 2.279, 15.078], [0.682, 6.831, 7.487], [0.907, 7.991, 6.409], [3.543, 8.914, 10.89], [4.528, 7.66, 10.568], [1.533, 2.036, 8.306], [9.482, 5.571, 12.428], [8.243, 2.182, 8.516], [1.622, 5.305, 10.405], [2.145, 10.183, 7.327], [6.48, 2.259, 6.536], [1.965, 9.332, 11.035], [10.131, 0.107, 7.757], [10.202, 5.732, 6.831], [9.002, 10.016, 12.244], [7.892, 6.78, 6.119], [8.597, 5.654, 7.062], [3.987, 2.076, 7.346], [8.492, 9.428, 5.88], [9.397, 5.854, 10.857], [1.63, 6.325, 11.688], [3.793, 6.544, 9.676], [8.221, 2.411, 11.461], [5.31, 1.259, 6.977], [0.48, 10.253, 5.322], [3.587, 2.072, 10.025], [3.064, 2.584, 8.544], [1.329, 7.822, 11.184], [5.249, 5.383, 13.842], [2.675, 5.5, 9.179], [4.525, 5.434, 12.432], [8.5, 2.925, 13.003], [2.511, 0.811, 14.969], [-0.012, 0.878, 16.076], [1.682, 8.524, 21.734], [2.952, 5.917, 12.532], [8.648, 7.9, 16.202], [6.876, 8.996, 16.606], [8.681, 8.524, 21.732], [3.815, 8.737, 18.197], [2.561, 3.333, 18.362], [3.433, 8.198, 23.546], [3.03, 1.967, 19.824], [6.985, 4.324, 19.942], [0.052, 6.806, 19.423], [1.678, 0.551, 21.532], [5.636, 0.138, 15.754], [6.995, 6.642, 15.491], [9.049, 1.35, 18.327], [5.182, 3.272, 21.732], [4.732, 3.223, 18.44], [8.682, 3.276, 21.736], [4.888, 1.338, 19.52], [7.384, 3.746, 13.821], [3.431, 0.505, 23.487], [-0.069, 5.757, 23.497], [3.433, 9.636, 22.016], [7.257, 9.229, 19.789], [6.932, 5.756, 23.492], [1.683, 3.275, 21.731], [10.053, 4.192, 19.792], [2.792, 3.179, 13.841], [4.448, 8.868, 16.106], [1.559, 0.493, 19.406], [-0.066, 2.946, 23.546], [7.356, 1.089, 16.402], [5.181, 7.051, 23.122], [-0.069, 9.638, 22.017], [9.142, 2.186, 16.395], [6.93, 2.946, 23.548], [2.173, 7.669, 17.735], [-0.069, 8.199, 23.546], [8.679, 0.552, 21.536], [2.289, -0.238, 17.644], [9.886, 5.26, 17.959], [3.488, -0.517, 19.851], [8.368, 6.67, 18.132], [9.037, 8.12, 19.479], [8.479, 2.899, 19.517], [8.681, 7.052, 23.123], [8.683, 5.803, 21.538], [3.433, 5.755, 23.494], [5.181, 1.8, 23.122], [5.179, 0.551, 21.536], [-0.069, 0.505, 23.489], [7.524, 0.009, 18.207], [6.93, 8.197, 23.547], [0.029, 9.627, 19.934], [5.179, 5.799, 21.539], [9.104, 9.159, 17.779], [8.682, 1.8, 23.122], [1.681, 7.053, 23.126], [0.992, 2.121, 18.478], [6.874, 1.554, 19.56], [-0.068, 4.39, 22.023], [5.183, 8.522, 21.73], [3.433, 4.389, 22.021], [6.932, 0.504, 23.493], [2.0, 6.409, 19.492], [6.932, 4.388, 22.02], [1.68, 5.803, 21.541], [1.682, 1.8, 23.118], [6.933, 9.638, 22.019], [3.432, 2.946, 23.546], [8.445, 3.779, 17.728], [2.697, 9.86, 13.927], [3.235, 4.729, 19.865], [6.966, 5.444, 14.128], [1.701, 8.981, 15.196], [1.494, 5.059, 18.025], [5.299, 5.346, 19.154], [5.154, 1.358, 12.059], [-0.112, 6.788, 16.316], [4.461, 9.902, 13.699], [2.647, 3.081, 16.338], [8.624, -0.004, 13.855], [8.311, 6.21, 13.274], [5.272, 0.111, 17.937], [6.783, 0.236, 13.984], [5.749, 7.647, 16.244], [9.078, 9.196, 14.877], [1.427, 0.004, 16.148], [1.352, 4.551, 14.732], [3.733, 7.347, 19.706], [1.54, 7.446, 16.111]]}, "run_times": ["melt and quench of 2 cells with the learned potential PET-MAD, 64 runs (165 atoms): 2,062 to 5,563 s each on 4 vCPUs (AMD EPYC, Intel Xeon).", "r²SCAN relaxation, 128 runs (165 atoms): 349 to 7,947 s each on 16 vCPUs (AMD EPYC, Intel Xeon).", "HSE06 single point, 4 runs (165 atoms): 695 to 924 s each on 16 vCPUs (AMD EPYC)."]}